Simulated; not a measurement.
{"formula": "Zr5Co4Ni", "space_group": "P4/mmm", "property": "Bader charges", "method": {"name": "r²SCAN, with Bader's analysis of the density", "program": "our DFT code", "known_error": "In our tests on over 100 crystals, our DFT code's and VASP's mean charges of an element differed by 0.01 e in the median, and by about 0.3 e at most, in perchlorates, where our DFT code's match a calculation with all the electrons."}, "notes": ["A Bader charge is not an oxidation state: in a salt it's usually smaller, and in an alloy it also counts how the atoms share the space.", "Our own script averages the atoms' charges, and gives any maximum of the density on a bond between two like atoms of a non-metal or metalloid to those atoms.", "Electrons between the atoms, as in an electride, count as an atom's unless the density has a maximum there.", "The remaining notes are on the crystal's structure and ground state.", "r²SCAN puts the magnetic metals Cr, Fe and Co too low in energy beside many of their compounds, so one that has been made can seem unstable, most of all where that element is among its competing phases.", "r²SCAN can give a metal moments that are too large, or that the real one lacks, and can choose the wrong order."], "structure": {"cell": {"a": 3.208, "c": 16.02}, "sites": [["Zr", "1a", 0, 0, 0], ["Zr", "2g", 0, 0, 0.1999], ["Zr", "2g", 0, 0, 0.4003], ["Co", "2h", 0.5, 0.5, 0.0998], ["Co", "2h", 0.5, 0.5, 0.3006], ["Ni", "1d", 0.5, 0.5, 0.5]], "relaxed_in": "r²SCAN", "starting_structure": "a calculated one from the Materials Project"}, "values": {"mean_charges_e": {"Zr": 1.35, "Co": -1.34, "Ni": -1.41}, "mean_basin_volumes_Å3": {"Zr": 14.5, "Co": 18.5, "Ni": 18.4}}, "ground_state": {"method": "r²SCAN", "program": "our DFT code", "energy_above_hull_meV_per_atom": 32, "magnetic_order": "antiferromagnetic"}, "run_times": {"this_property": ["Our DFT code, r²SCAN single point with Bader charges (20 atoms, 256 k-points, spin-polarised): 46 s on 16 vCPUs (AMD EPYC)."]}}